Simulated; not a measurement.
{"formula": "Rb2SrPbSb2", "space_group": "Ibam", "property": "orbital make-up of the electronic states", "method": {"name": "r²SCAN+rVV10, with Löwdin's projections of the states", "program": "our DFT code", "known_error": "In our tests on 61 crystals, our DFT code and VASP agreed within 0.05 eV on a centre and 1 point on a share nine times in ten, but another choice of orbitals often changes a share by 10 to 60% of itself, and typically moves a centre by 0.1 eV, or by 0.3 for an early metal's d and 0.7 for a metal's p."}, "notes": ["Our DFT code projects the states on free atoms' orbitals, made orthogonal by Löwdin's method, and our own script averages over energy, so counts and shares are approximate.", "A shell's centre is the mean energy of the middle 80% of its filled states, over all its element's atoms, and its marks are the means around their 10% and 90% points. Its count includes its share of the bonds, so a formally empty shell has one too.", "Energies are from the valence-band top, and states are counted down to −17 eV. A shell may have gaps between its marks, so its centre is a mean and needn't be a level. Weight in a distant band can pull a mark far out, and the centre too.", "The shares of the highest filled and the lowest empty state are means over any states that are degenerate with them. Those within 0.3 eV can differ, since a flatter band nearby can outweigh that state.", "The rest of the states lies in shells that aren't named, such as most elements' outer s, or in no orbital, as between the atoms. Most metals' empty p shells aren't projected on, so their neighbours' counts and shares take in part of that weight.", "The empty d shell of Sr is projected on for the shares, and not for the counts.", "The d shell of Sr is wide enough to take in part of the neighbours' states, so its weight in the filled states can be too high.", "These states are calculated without spin–orbit coupling, which would split Pb 6p, Rb 4p and Sb 5p.", "The remaining notes are on the crystal's structure and ground state.", "Without spin–orbit coupling, the gap in r²SCAN+rVV10 of a compound of Pb, Bi or Po can be far wider than the real one, as it is in PbTe and Bi₂Te₃."], "values": {"filled_shells": {"Rb 4p": {"electrons_per_atom": 6.0, "centre_eV": -12.71, "lower_mark_eV": -12.8, "upper_mark_eV": -12.6}, "Pb 6s": {"electrons_per_atom": 1.9, "centre_eV": -8.27, "lower_mark_eV": -10.3, "upper_mark_eV": -2.5}, "Pb 6p": {"electrons_per_atom": 2.2, "centre_eV": null, "lower_mark_eV": null, "upper_mark_eV": -1.8}, "Sb 5s": {"electrons_per_atom": 1.8, "centre_eV": -8.62, "lower_mark_eV": -9.9, "upper_mark_eV": -6.9}, "Sb 5p": {"electrons_per_atom": 4.3, "centre_eV": -1.78, "lower_mark_eV": -3.2, "upper_mark_eV": -0.8}}, "shares_within_0.3_eV_of_the_valence_band_top_percent": {"Sb 5p": 62, "Pb 6s": 13, "Sr 4d": 12, "Pb 6p": 2, "Sb 5s": 2, "the rest": 8}, "shares_within_0.3_eV_of_the_conduction_band_bottom_percent": {"Pb 6p": 28, "Sr 4d": 23, "Sb 5p": 20, "Sb 5s": 4, "the rest": 24}, "shares_of_the_highest_filled_state_percent": {"Sb 5p": 70, "Pb 6s": 14, "Sr 4d": 8, "Sb 5s": 2, "the rest": 5}, "shares_of_the_lowest_empty_state_percent": {"Sr 4d": 30, "Pb 6p": 24, "Sb 5p": 16, "Sb 5s": 5, "the rest": 25}}, "structure": {"cell": {"a": 7.581, "b": 17.216, "c": 7.778}, "sites": [["Rb", "8j", 0.2237, 0.3203, 0], ["Sr", "4a", 0, 0, 0.25], ["Pb", "4b", 0.5, 0, 0.25], ["Sb", "8j", 0.2457, 0.6056, 0]], "relaxed_in": "r²SCAN+rVV10", "starting_structure": "a calculated one from the Alexandria database"}, "ground_state": {"method": "r²SCAN+rVV10", "program": "our DFT code", "energy_above_hull_meV_per_atom": 40, "magnetic_order": "none"}, "notes_on_the_results": {"notes": ["Part of Pb 6p lies far down, among the s bands, which pull its lower mark down to −7.9 eV, and can pull its centre too, which comes out at −2.94 eV, so neither is given as a value.", "The highest energy at which Rb 4p holds most of the states is −12.60 eV, and the next band begins 2.05 eV above that."]}, "run_times": {"this_property": ["Our DFT code, r²SCAN+rVV10 single point with density of states, 2 runs (12 atoms, 5×5×5 k-mesh, 8×8×8 k-mesh for the density of states): 64 to 79 s each on 16 vCPUs (Intel Xeon).", "Of these, the runs added for the analysis of the shells (methods run: r²SCAN+rVV10) used 17 vCPU-minutes.", "Of these, the runs added for the analysis of the band edges (methods run: r²SCAN+rVV10) used 21 vCPU-minutes.", "A calculation may also rest on runs that weren't added for it."]}}